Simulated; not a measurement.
{"formula": "Cu2HfTe2Se", "space_group": "C2/m", "property": "band gap", "method": {"name": "HSE06, without phonons or spin–orbit coupling, but for the values that name the coupling", "program": "dft", "known_error": "In our tests on nine compounds of Cu with an early transition metal, HSE06 was usually too wide, by 0.3 eV on average, and in two such oxides of Ag it was within 0.25."}, "notes": ["HSE06's band edges were sought on its k-mesh, at points where the ground state's bands lie at or near their edges, and where its own levels pointed to a narrower gap. So a place that symmetry doesn't fix is usually taken from those bands, and is only rough.", "The change that spin–orbit coupling makes to the gap is from HSE06 made self-consistent with it.", "Coordinates of k are in the reciprocal axes of the conventional cell."], "structure": {"cell": {"a": 19.885, "b": 4.021, "c": 7.238, "beta": 98.39}, "sites": [["Cu", "4i", 0.0451, 0, 0.1569], ["Cu", "4i", 0.287, 0, 0.5761], ["Hf", "4i", 0.3579, 0, 0.9488], ["Te", "4i", 0.2498, 0, 0.2166], ["Te", "4i", 0.419, 0, 0.6294], ["Se", "4i", 0.083, 0, 0.854]], "relaxed_in": "r²SCAN", "starting_structure": "a calculated one from the Open Quantum Materials Database"}, "values": {"band_gap_eV": 0.89, "gap_type": "indirect", "valence_top_at": "Γ", "conduction_bottom_at": "zone-boundary point k = (0, 0, 0.5)", "least_direct_gap_eV": 1.09, "least_direct_gap_at": "near k = (0.11, 0, 0.17)", "band_gap_with_spin_orbit_eV": 0.76, "least_direct_gap_with_spin_orbit_eV": 1.01}, "ground_state": {"method": "r²SCAN", "program": "dft", "energy_above_hull_meV_per_atom": 14, "band_gap_eV": 0.48, "band_gap_with_spin_orbit_eV": 0.39, "magnetic_order": "none"}, "run_times": {"this_property": ["HSE06 single point with band energies, 2 runs (12 atoms): 27 s (15 k-points, bands at 2 k-points) and 64 s (64 k-points, bands at 5 k-points) on 16 vCPUs (AMD EPYC).", "HSE06 single point (12 atoms, 64 k-points): 3.6 min on 16 vCPUs (AMD EPYC).", "HSE06+SOC single point with band energies (12 atoms, 15 k-points, bands at 2 k-points): 2.0 min on 32 vCPUs (AMD EPYC).", "Together these used 2.4 vCPU-hours."]}}